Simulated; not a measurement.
{"formula": "IrN2", "space_group": "P2_1/c", "property": "refractive index and optical absorption", "method": {"name": "r²SCAN by independent particles, moved to HSE06's gap, without excitons, local fields, phonons or spin–orbit coupling", "program": "dft", "known_error": "In our tests on 54 crystals with direct gaps over 1.2 eV, it missed the refractive index measured below the gap by 3% on average, while Abbe numbers were about a quarter too high, and absorption near the edge was often only half the measured."}, "notes": ["If p, d or f levels of Ir form a band edge, spin–orbit coupling mixes them, which can brighten a weak or forbidden transition, though not one that parity forbids, and can shrink the spread between polarisations.", "The onsets share the error of HSE06's gap. In our tests on nine compounds of Pd, Pt or Ir without moments, none an oxide, fluoride or chloride, HSE06 missed the measured gap by 0.3 eV on average, either way.", "Coordinates of k are in the reciprocal axes of the conventional cell."], "caution": "Some of these results are doubtful; see the notes after them.", "values": {"refractive_index_at_long_wavelengths": 3.8, "electronic_permittivity": 14.4, "refractive_index_at_589_nm": 4.92, "refractive_index_at_589_nm_by_polarisation": {"along b": 4.16, "at 52° from c": 4.58, "at 34° from a": 5.87}, "birefringence_at_long_wavelengths": 0.477, "birefringence_at_589_nm": 1.71, "abbe_number": null, "onset_of_direct_absorption_at_1_per_μm_eV": 1.83, "onset_above_band_gap_eV": 0.68, "onset_of_direct_absorption_at_10_per_μm_eV": 2.07, "direct_absorption_at_589_nm_per_μm": 12, "efficiency_of_an_ideal_solar_cell_0.5_μm_thick_by_direct_absorption_percent": 14.8}, "structure": {"cell": {"a": 4.837, "b": 4.899, "c": 4.877, "beta": 108.02}, "sites": [["Ir", "4e", 0.2327, 0.0004, 0.2203], ["N", "4e", 0.185, 0.0977, 0.7999], ["N", "4e", 0.3249, 0.5869, 0.1585]], "relaxed_in": "r²SCAN", "starting_structure": "a calculated one from the Open Quantum Materials Database"}, "ground_state": {"method": "r²SCAN", "program": "dft", "energy_above_hull_meV_per_atom": 323, "magnetic_order": "none"}, "notes_on_the_results": {"notes": ["Every transition is moved up by 0.70 eV, which makes the least direct gap 1.75 eV, as in HSE06. The band gap in HSE06 is 1.15 eV, and without phonons nothing is absorbed between the two.", "The transition across r²SCAN's least direct gap, at a point near k = (0.12, 0.42, −0.34), is weak: its Kane energy 2|p|²/m is 0.05 eV, as a mean over polarisations. The first transition at that point whose mean Kane energy is 1 eV or more lies 1.04 eV higher.", "Some polarisation reaches 1 per μm at 1.77 eV, and at 1.91 eV all of them do, a spread of 0.14 eV.", "Up to 9 eV, the mean ε₂, smoothed, has peaks of 13 at 2.5 eV and 19 at 5.2 eV.", "Light of 589 nm lies above the direct gap, so the index there is the real part of a complex one, which we haven't tested and which can change fast with the wavelength. The mean index doesn't rise from 656 nm to 486, where it is 4.69 and 4.29, so it has no Abbe number.", "Sunlight (AM1.5G) offers 42.4 mA/cm² above the band gap of 1.15 eV, of which a film 500 nm thick on a mirror, with no reflection at its front, absorbs 19.3. With only the radiative loss of a perfect absorber with that gap, a film's efficiency would be 14.8%. That counts only direct absorption. With so indirect a gap a real film also absorbs with a phonon's help, as silicon does, and could be far more efficient.", "The remaining notes are on the crystal's structure and ground state.", "Learned potentials relaxed some other structures of this formula and put them higher, and DFT didn't calculate them, so one may still be lower.", "At its size, the gap in r²SCAN is typically 20 to 40% too narrow, by our tests, and can be under half the real one."]}, "run_times": {"this_property": ["HSE06 single point with band energies (12 atoms, 144 k-points, bands at 5 k-points): 97 s on 16 vCPUs (Intel Xeon).", "r²SCAN single point with independent-particle optics, 2 runs (12 atoms, 280 k-points): 28 s (1 k-point for the optics, 35 empty bands) and 7.0 min (49 empty bands) on 4 vCPUs (Intel Xeon).", "Together these used 56 vCPU-minutes."]}}